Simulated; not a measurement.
{"formula": "TiTaCrMn", "space_group": "F-43m", "property": "plasma frequency and Fermi velocity", "method": {"name": "r²SCAN", "program": "The DFT code and BoltzTraP2 26.3.1", "known_error": "In our tests on 28 metals, its plasma frequencies missed the measured ones by 13% in the median and were mostly too high, most of all in the magnets Fe and FeSn, at 1.7 and 2.6 times the measured."}, "notes": ["BoltzTraP2 interpolated the bands from 120 irreducible k-points. The sums over the Fermi surface are at 300 K, without spin–orbit coupling. The plasma frequency is Drude's, unscreened. All electrons are taken to have one mean free path λ, which isn't calculated. Correlations that make electrons heavier are left out.", "These are the figures of the magnetic order that is given, and can change much with that order.", "The remaining notes are on the crystal's structure and ground state.", "r²SCAN puts the magnetic metals Cr, Fe and Co too low in energy beside many of their compounds, so one that has been made can seem unstable, most of all where that element is among its competing phases.", "r²SCAN can give a metal moments that are too large, or that the real one lacks, and can choose the wrong order."], "structure": {"cell": {"a": 6.107}, "sites": [["Ti", "4a", 0, 0, 0], ["Ta", "4b", 0.5, 0.5, 0.5], ["Cr", "4c", 0.25, 0.25, 0.25], ["Mn", "4d", 0.75, 0.75, 0.75]], "relaxed_in": "r²SCAN", "starting_structure": "a calculated one from the Alexandria database"}, "values": {"plasma_frequency_eV": 5.45, "rms_fermi_velocity_1e5_m_per_s": 4.21, "resistivity_times_mean_free_path_1e-16_ohm_m2": 7.55, "spin_polarisation_of_current_percent": -46}, "ground_state": {"method": "r²SCAN", "program": "dft", "energy_above_hull_meV_per_atom": 60, "magnetic_order": "ferromagnetic"}, "notes_on_the_results": {"notes": ["The mean plasma frequency is 2.83 eV for the majority spin and 4.66 eV for the minority spin, which add in squares. In these sums the two spins have 0.12 and 0.79 states per eV and atom, with root-mean-square velocities of 6.04 and 3.86 × 10⁵ m/s. With one relaxation time, the current's spin polarisation is 46%, in favour of the minority spin."]}, "run_times": {"this_property": ["r²SCAN single point with band energies, 3 runs (4 atoms, 16×16×16 k-mesh, spin-polarised): from 26 s (bands at 56 k-points) to 49 s (bands at 320 k-points) on 4 vCPUs (Intel Xeon), summing to 1.8 min.", "BoltzTraP2, band interpolation and Boltzmann transport, 2 runs (4 atoms, 8 bands): 14 s (120 irreducible k-points) and 15 s (56 irreducible k-points) on 4 vCPUs (AMD EPYC).", "Together these used 9.1 vCPU-minutes."]}}